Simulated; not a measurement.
{"formula": "Sr3AlP3", "space_group": "Cmce", "property": "orbital make-up of the electronic states", "method": {"name": "r²SCAN+rVV10, with Löwdin's projections of the states", "program": "our DFT code", "known_error": "In our tests on 61 crystals, our DFT code and VASP agreed within 0.05 eV on a centre and 1 point on a share nine times in ten, but another choice of orbitals often changes a share by 10 to 60% of itself, and typically moves a centre by 0.1 eV, or by 0.3 for an early metal's d and 0.7 for a metal's p."}, "notes": ["Our DFT code projects the states on free atoms' orbitals, made orthogonal by Löwdin's method, and our own script averages over energy, so counts and shares are approximate.", "A shell's centre is the mean energy of the middle 80% of its filled states, over all its element's atoms, and its marks are the means around their 10% and 90% points. Its count includes its share of the bonds, so a formally empty shell has one too.", "Energies are from the valence-band top, and states are counted down to −17 eV. A shell may have gaps between its marks, so its centre is a mean and needn't be a level. Weight in a distant band can pull a mark far out, and the centre too.", "The shares of the highest filled and the lowest empty state are means over any states that are degenerate with them. Those within 0.3 eV can differ, since a flatter band nearby can outweigh that state.", "The rest of the states lies in shells that aren't named, such as most elements' outer s, or in no orbital, as between the atoms. Most metals' empty p shells aren't projected on, so their neighbours' counts and shares take in part of that weight.", "The empty d shell of Sr is projected on for the shares, and not for the counts.", "The d shell of Sr is wide enough to take in part of the neighbours' states, so its weight in the filled states can be too high.", "The remaining notes are on the crystal's structure and ground state.", "The gap in r²SCAN+rVV10 is typically 20 to 30% too narrow, by our tests."], "caution": "The crystal's structure or ground state is in some doubt; see the notes after the results.", "structure": {"cell": {"a": 18.642, "b": 6.435, "c": 12.372}, "sites": [["Sr", "8f", 0, 0.1688, 0.1529], ["Sr", "16g", 0.1772, 0.1848, 0.8684], ["Al", "8d", 0.4159, 0, 0], ["P", "8f", 0, 0.2075, 0.4003], ["P", "16g", 0.1576, 0.2004, 0.6189]], "relaxed_in": "r²SCAN+rVV10", "starting_structure": "a calculated one from the Alexandria database"}, "values": {"filled_shells": {"Al 3p": {"electrons_per_atom": 2.0, "centre_eV": null, "lower_mark_eV": null, "upper_mark_eV": -1.7}, "P 3p": {"electrons_per_atom": 4.6, "centre_eV": -1.37, "lower_mark_eV": -3.4, "upper_mark_eV": -0.3}}, "shares_within_0.3_eV_of_the_valence_band_top_percent": {"P 3p": 82, "Sr 4d": 14, "the rest": 4}, "shares_within_0.3_eV_of_the_conduction_band_bottom_percent": {"Sr 4d": 79, "P 3p": 8, "Al 3p": 2, "the rest": 11}, "shares_of_the_highest_filled_state_percent": {"P 3p": 87, "Sr 4d": 9, "the rest": 4}, "shares_of_the_lowest_empty_state_percent": {"Sr 4d": 81, "P 3p": 6, "the rest": 12}}, "ground_state": {"method": "r²SCAN+rVV10", "program": "our DFT code", "energy_above_hull_meV_per_atom": 0, "magnetic_order": "none"}, "notes_on_the_results": {"notes": ["Part of Al 3p lies far down, among the s bands, which pull its lower mark down to −9.4 eV, and can pull its centre too, which comes out at −4.84 eV, so neither is given as a value.", "The remaining notes are on the crystal's structure and ground state.", "Learned potentials relaxed some other structures of this formula and put them higher, and DFT didn't calculate them, so one may still be lower."]}, "run_times": {"this_property": ["Our DFT code, r²SCAN+rVV10 single point with density of states, 2 runs (28 atoms, 48 k-points, 405-point k-mesh for the density of states): 81 s to 1.8 min each on 16 vCPUs (AMD EPYC).", "Of these, the runs added for the analysis of the shells (methods run: r²SCAN+rVV10) used 28 vCPU-minutes.", "Of these, the runs added for the analysis of the band edges (methods run: r²SCAN+rVV10) used 22 vCPU-minutes.", "A calculation may also rest on runs that weren't added for it."]}}